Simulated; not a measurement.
{"formula": "C10H9CuN2O8", "space_group": "P-1", "property": "orbital make-up of the electronic states", "method": {"name": "r²SCAN+rVV10, with Löwdin's projections of the states", "program": "our DFT code", "known_error": "In our tests on 61 crystals, our DFT code and VASP agreed within 0.05 eV on a centre and 1 point on a share nine times in ten, but another choice of orbitals often changes a share by 10 to 60% of itself, and typically moves a centre by 0.1 eV, or by 0.3 for an early metal's d and 0.7 for a metal's p."}, "notes": ["Our DFT code projects the states on free atoms' orbitals, made orthogonal by Löwdin's method, and our own script averages over energy, so counts and shares are approximate.", "A shell's centre is the mean energy of the middle 80% of its filled states, over all its element's atoms, and its marks are the means around their 10% and 90% points. Its count includes its share of the bonds, so a formally empty shell has one too.", "Energies are from the valence-band top, and states are counted down to −12 eV. A shell may have gaps between its marks, so its centre is a mean and needn't be a level. Weight in a distant band can pull a mark far out, and the centre too.", "The shares of the highest filled and the lowest empty state are means over any states that are degenerate with them. Those within 0.3 eV can differ, since a flatter band nearby can outweigh that state.", "The rest of the states lies in shells that aren't named, such as most elements' outer s, or in no orbital, as between the atoms. Most metals' empty p shells aren't projected on, so their neighbours' counts and shares take in part of that weight.", "The remaining notes are on the crystal's structure and ground state.", "r²SCAN binds monovalent Cu in oxides too weakly against divalent Cu and the metal, by about 0.1 eV for each Cu atom in our test against measurement. So it makes Cu₂O unstable against CuO and Cu, though the real one is stable.", "r²SCAN+rVV10 puts Cu's and Ag's filled d levels too high, so such a compound's gap is typically 0.6 to 1.1 eV too narrow, and can close."], "caution": "Some of these results are doubtful; see the notes after them.", "values": {"filled_shells": {"N 2p": {"electrons_per_atom": 3.0, "centre_eV": -6.63, "lower_mark_eV": -10.6, "upper_mark_eV": -2.1}, "H 1s": {"electrons_per_atom": 0.4, "centre_eV": -8.55, "lower_mark_eV": -10.8, "upper_mark_eV": -5.5}, "Cu 3d": {"electrons_per_atom": 9.7, "centre_eV": -1.44, "lower_mark_eV": -3.0, "upper_mark_eV": -0.6}, "C 2p": {"electrons_per_atom": 2.2, "centre_eV": -6.82, "lower_mark_eV": -10.2, "upper_mark_eV": -3.2}, "O 2p": {"electrons_per_atom": 4.6, "centre_eV": -5.66, "lower_mark_eV": -9.4, "upper_mark_eV": -3.0}}, "shares_within_0.3_eV_of_the_valence_band_top_percent": {"Cu 3d": 77, "O 2p": 9, "N 2p": 3, "C 2p": 1, "the rest": 10}, "shares_within_0.3_eV_of_the_conduction_band_bottom_percent": {"C 2p": 67, "O 2p": 13, "N 2p": 13, "Cu 3d": 2, "the rest": 5}, "shares_of_the_highest_filled_state_percent": {"Cu 3d": 77, "O 2p": 9, "N 2p": 3, "C 2p": 1, "the rest": 10}, "shares_of_the_lowest_empty_state_percent": {"C 2p": 65, "O 2p": 14, "N 2p": 12, "Cu 3d": 1, "the rest": 7}}, "structure": {"cell": {"a": 6.457, "b": 9.542, "c": 9.343, "alpha": 96.79, "beta": 107.1, "gamma": 94.92}, "sites": [["N", "2i", 0.028, 0.1634, 0.2014], ["N", "2i", 0.1561, 0.9327, 0.8683], ["H", "2i", 0.0461, 0.3365, 0.8813], ["H", "2i", -0.0087, 0.2658, 0.1988], ["H", "2i", 0.0044, 0.2064, 0.517], ["H", "2i", 0.172, 0.6145, 0.4935], ["H", "2i", 0.2698, 0.571, 0.7902], ["H", "2i", 0.2704, 0.5688, 0.9555], ["H", "2i", 0.3336, 0.7382, 0.5998], ["H", "2i", 0.3272, 0.3854, 0.3432], ["H", "2i", 0.393, 0.9818, 0.6269], ["Cu", "2i", 0.423, 0.8678, 0.9546], ["C", "2i", 0.0765, 0.8844, 0.1874], ["C", "2i", 0.0972, 0.7396, 0.1762], ["C", "2i", 0.1359, 0.071, 0.8771], ["C", "2i", 0.2301, 0.1346, 0.268], ["C", "2i", 0.2598, 0.9853, 0.2599], ["C", "2i", 0.2984, 0.6965, 0.2385], ["C", "2i", 0.3009, 0.2568, 0.6343], ["C", "2i", 0.3064, 0.5399, 0.227], ["C", "2i", 0.4642, 0.9407, 0.3197], ["C", "2i", 0.4845, 0.7965, 0.3093], ["O", "2i", 0.1381, 0.1572, 0.5587], ["O", "2i", 0.1778, 0.7019, 0.5599], ["O", "2i", 0.2356, 0.6256, 0.8725], ["O", "2i", 0.2798, 0.3828, 0.6572], ["O", "2i", 0.2983, 0.1663, 0.9416], ["O", "2i", 0.2984, 0.4667, 0.1088], ["O", "2i", 0.3024, 0.4905, 0.3518], ["O", "2i", 0.3824, 0.2342, 0.334]], "relaxed_in": "r²SCAN+rVV10", "starting_structure": "a measured one from the Crystallography Open Database"}, "ground_state": {"method": "r²SCAN+rVV10", "program": "our DFT code", "energy_above_hull_meV_per_atom": 172, "magnetic_order": "none"}, "notes_on_the_results": {"notes": ["What a shell has below the lowest energy that is counted, as in the 2s bands of N, O and F, is left out, so its count can be short. That limit may run through a band here, so the marks and centres of N 2p, H 1s and C 2p may depend on it.", "The remaining notes are on the crystal's structure and ground state.", "Its volume ends 7% smaller than in the measured structure from which it began. The calculation leaves out thermal and zero-point expansion."]}, "run_times": {"this_property": ["Our DFT code, r²SCAN+rVV10 single point with density of states (60 atoms, 60 k-points, 378-point k-mesh for the density of states): 3.9 min on 16 vCPUs (Intel Xeon)."]}}